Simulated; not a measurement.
{"step": "SiH2I* → SiHI* + H*", "face": "IrSi(011)", "about": "Part of a network of reactions for the thermal atomic layer deposition of IrSi on itself. The slab was cut from the crystal at rev-vdW-DF2's lattice (a = 5.556, b = 3.295, c = 6.265 Å), and is 7.4 Å thick, with its lowest 50% of atoms held and Si outermost. In rev-vdW-DF2 it had the lowest surface energy, by only 1 to 3%, of 38 endings of 9 low-index faces that aren't polar, each in its smallest cell, at chemical potentials midway between those of the film's equilibria with its two neighbouring solids. In rev-vdW-DF2's tests of this slab with Cl, CO and an adatom, a finer k-mesh than the energies' moved an energy of adsorption by up to 0.03 eV (1.6%), and more held layers by 0.07 eV (4.1%), where the percentages are of those energies' mean size.", "method": "Plane-wave PAW DFT in our DFT code. rev-vdW-DF2 made the structures and vibrations, from starts that learned potentials proposed, and r²SCAN+rVV10, optB88-vdW and RPBE are single points on those structures. optB88-vdW is close kin to rev-vdW-DF2, so their agreement shows little, and RPBE has no dispersion, so it binds large fragments too weakly. A star marks what is adsorbed. Each fragment is alone in its cell on a clean face, where a film that grows is crowded and rough. Energies are electronic, with no zero-point energy unless they say so. The slab is Ir48Si48, with its lowest 48 atoms held, in a cell of 1.57 nm² by 22.5 Å, with a dipole correction. Its k-mesh is 2×2 shifted for structures and 2×2 shifted for energies, which are extrapolated from a Gaussian smearing of 0.2 eV. Each energy had a search for lower electronic states. rev-vdW-DF2's also tested for a magnet, and the other methods have spin only where it found one. Wavenumbers are with the slab held still, so by the reduced mass the stretch of a bond to one of its atoms is too low, by up to about half where that atom is much the lighter. Reactants and products are each at their lowest found, and apart, from runs that aren't among those timed here. Atoms count as bonded within 1.22 times the sum of their covalent radii plus 0.1 Å, and hollows of different stacking aren't told apart.", "search": "The learned potential PET-MAD began 18 scans and 40 guesses with the bonds half made, and refined the lowest, which it also tried at 24 other places. Another learned potential climbed from 32 copies of the lowest tops. DFT tried 2 of the lowest paths, and a lower one may exist. Moves between sites and conformers are taken to be faster than the step. One calculator jumped between all these structures, which is the likely cause of any warning on its trajectory's energy.", "known_errors": ["Against 15 barriers of small molecules on Ru, Rh, Ir and NiAl, derived from measurements (three are those of functionals that match molecular beams, one of them RPBE), the mean absolute error was 0.41 eV (46% of the mean size) in rev-vdW-DF2, 0.50 (55%) in r²SCAN+rVV10, 0.35 (39%) in optB88-vdW and 0.16 (18%) in RPBE. On average rev-vdW-DF2 put the 7 from the gas 0.56 eV (77%) too low, the 5 splittings on the surface 0.29 eV (31%) too low and the 3 recombinations 0.28 eV (22%) too high. In rev-vdW-DF2, 29 differences between them of over 0.2 eV (0.87 on average) were 58% off, and 86% had the right sign. So rev-vdW-DF2 missed our pass mark (0.2 eV and 25%, with differences under 50% off and 85% right in sign). RPBE met it. Trends between faces are barely tested. No measured case had a halogen, a precursor or a large ligand, or was on Mo or a silicide.", "A random 162 steps were searched again on PET-MAD alone, about three times as hard and from another seed. In rev-vdW-DF2 its top was over 0.1 eV lower (about 14% of a typical barrier) in 24, and that much higher in 11. Only 10 of the lower ones were converged saddles that lead to the products, and those were at most 0.5 eV lower.", "As a test of the program alone, VASP made r²SCAN+rVV10 single points on the same structures for 1099 steps of smaller fragments without spin. Its barriers differed from our DFT code's by a mean 0.004 eV (0.6% of their mean size), and by at most 0.03."], "outcome": "The top is a saddle that was converged on DFT's forces, with a negative curvature along its mode. DFT relaxations from its two sides gave the structures before and after it. Those could stop at 0.05 eV/Å, so either may be a shelf and no true minimum.", "top_above_the_reactants_eV": {"rev-vdW-DF2": 0.21, "r²SCAN+rVV10": 0.26, "optB88-vdW": 0.22, "RPBE": 0.22, "range": "0.05 eV, 22% of their mean size (0.05 eV without RPBE)"}, "reaction_energy_eV": {"rev-vdW-DF2": -0.26, "r²SCAN+rVV10": -0.35, "optB88-vdW": -0.22, "RPBE": -0.22, "range": "0.13 eV, 50% of their mean size (0.13 eV without RPBE)", "signs": "agree"}, "rates": {"about": "By transition-state theory, at kT/h over the highest in free energy of the top and the two sides, with no tunnelling, diffusion or count of equivalent paths. Where two fragments meet, a constant is per site, and is to be multiplied by both coverages. The adsorbate's atoms vibrate harmonically on a rigid slab, with imaginary modes and those under 50 cm⁻¹ raised to that, which understates the entropy of what is loosely bound.", "°C": [200, 300, 400], "forward": {"rev-vdW-DF2_zero_point_change_to_the_top_eV": -0.05, "rev-vdW-DF2_prefactor_over_the_top_at_300_°C_per_s": "1.1e+13", "log10_rate_constant_per_s": {"rev-vdW-DF2": [11.3, 11.6, 11.9], "r²SCAN+rVV10": [10.7, 11.2, 11.5], "optB88-vdW": [11.2, 11.6, 11.8], "RPBE": [11.2, 11.6, 11.8], "range": [0.6, 0.4, 0.4], "range_without_RPBE": [0.6, 0.4, 0.4]}}, "backward": {"rev-vdW-DF2_zero_point_change_to_the_top_eV": -0.05, "rev-vdW-DF2_prefactor_over_the_top_at_300_°C_per_s": "8.0e+12", "log10_rate_constant_per_s": {"rev-vdW-DF2": [8.4, 9.2, 9.8], "r²SCAN+rVV10": [6.9, 8.0, 8.7], "optB88-vdW": [8.8, 9.5, 10.1], "RPBE": [8.7, 9.5, 10.0], "range": [1.9, 1.5, 1.4], "range_without_RPBE": [1.9, 1.5, 1.4]}}}, "in_rev-vdW-DF2": {"apart": {"SiH2I*": "Si to 2 Ir; H to 1 Ir; I to 1 Si", "H*": "H to 1 Ir", "SiHI*": "Si to 2 Ir; I to 1 Si"}, "along_the_path": {"before": {"eV_against_the_top_on_the_structures_mesh": -0.21, "parting_Si1–H2_Å": 1.7, "bonded": "Si to 2 Ir; H to 1 Ir; I to 1 Si"}, "top": {"eV_against_the_top_on_the_structures_mesh": 0.0, "parting_Si1–H2_Å": 2.38, "bonded": "Si to 2 Ir; H to 1 Ir; I to 1 Si"}, "after": {"eV_against_the_top_on_the_structures_mesh": -0.47, "parting_Si1–H2_Å": 3.7, "bonded": "Si to 2 Ir; H to 1 Ir; I to 1 Si"}}, "at_the_top": {"bonds_to_the_slab_Å": {"Si1–Ir(s)": [2.31, 2.35], "H2–Ir(s)": [1.68], "I4–Si(s)": [2.81]}, "own_bonds_Å": {"Si1–H3": 1.49, "Si1–I4": 2.62}, "bader_charge_e": 0.67, "bader_charges_e": {"Si1": 1.77, "H2": -0.08, "H3": -0.62, "I4": -0.39}, "work_function_eV": {"clean": 4.95, "with_it": 4.71}, "d_band_centre_of_the_bonded_atoms_when_clean_eV": -2.11, "largest_move_of_a_slab_atom_Å": 0.38, "wavenumbers_cm-1": "401i 37 46 90 231 282 385 428 544 686 1717 2130", "structure_Å": "Si1 0.00 0.00 1.30; H2 0.16 -2.32 0.80; H3 0.66 0.83 2.36; I4 -2.01 -0.88 2.74; Ir(s) -0.87 0.59 -0.75; Ir(s) 1.11 -1.40 -0.23; Si(s) -2.85 -0.59 0.07"}}, "run_times": ["a search for a fragment's poses with the learned potential PET-MAD (100 atoms): 196 s on 16 vCPUs (AMD EPYC).", "a search for a step's saddles with the learned potential PET-MAD (100 atoms): 1,410 s on 16 vCPUs (Intel Xeon).", "rev-vdW-DF2 search for a saddle and its ends in our DFT code, with the learned potential PET-MAD choosing the steps (100 atoms): 1,346 s on 16 vCPUs (Intel Xeon).", "rev-vdW-DF2 relaxation of a slab in our DFT code (96 atoms): 55 s on 16 vCPUs (AMD EPYC).", "rev-vdW-DF2 single point on a slab in our DFT code, with a search for lower electronic states, 3 runs (96 to 100 atoms): 24 to 274 s each on 16 vCPUs (AMD EPYC).", "r²SCAN+rVV10 single point on a slab in our DFT code, with a search for lower electronic states, 2 runs (96 to 100 atoms): 126 to 589 s each on 16 vCPUs (AMD EPYC, Intel Xeon).", "optB88-vdW single point on a slab in our DFT code, with a search for lower electronic states, 2 runs (96 to 100 atoms): 24 to 37 s each on 16 vCPUs (AMD EPYC).", "RPBE single point on a slab in our DFT code, with a search for lower electronic states, 2 runs (96 to 100 atoms): 22 to 33 s each on 16 vCPUs (AMD EPYC, Intel Xeon).", "searches for saddles and their ends with a learned potential, and not DFT (100 atoms): 14 s on one shared H100.", "rev-vdW-DF2 force constants of an adsorbate by finite differences in our DFT code (100 atoms): 400 s on 16 vCPUs (AMD EPYC)."]}